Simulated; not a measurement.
{"formula": "RbMn(SO4)2", "space_group": "C2/m", "property": "altermagnetism and spin splitting", "method": {"name": "r²SCAN+U (U = 1.7 eV on Mn)", "program": "dft", "known_error": "Its classing of a given order agreed with a second analysis for all 137 antiferromagnets in our tests, so it is as sure as the calculated order and structure."}, "notes": ["These values belong to the calculated collinear order, which may well not be the real one, and another order would have others.", "In the calculated order, spins are opposed in half of the Mn–Mn pairs at 4.96 Å and in all at 5.10 Å. The real crystal's pattern can be another.", "The remaining notes are on the crystal's structure and ground state.", "In our tests on oxides, the gap in r²SCAN with a U missed measured ones by 0.5 eV on average, and was about as often too wide as too narrow.", "r²SCAN+U can choose the wrong magnetic order, or give one to a crystal that really has none."], "values": {"is_altermagnet": false, "largest_spin_moment_within_a_sphere_μB": 3.45}, "structure": {"cell": {"a": 8.511, "b": 5.096, "c": 8.173, "beta": 92.54}, "sites": [["Rb", "2a", 0, 0, 0], ["Mn", "2c", 0, 0, 0.5], ["S", "4i", 0.372, 0, 0.6892], ["O", "4i", 0.2481, 0, 0.5616], ["O", "4i", 0.3203, 0, 0.8559], ["O", "8j", 0.0238, 0.2628, 0.3298]], "relaxed_in": "r²SCAN+U (U = 1.7 eV on Mn)", "starting_structure": "a calculated one, made by putting other elements into a structure from the Materials Project or the Crystallography Open Database and relaxing it with the learned potential PET-OMat"}, "ground_state": {"method": "r²SCAN+U", "program": "dft", "energy_above_hull_meV_per_atom": 0, "magnetic_order": "antiferromagnetic"}, "notes_on_the_results": {"notes": ["It isn't an altermagnet, since a translation takes one spin's atoms to the other's, which makes the two spins' bands the same at every k-point. None of the orders that were searched is one."]}}